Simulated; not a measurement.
{"formula": "Mg4Ir7Ge6", "space_group": "Im-3m", "property": "optical response and colour of a metal", "method": {"name": "r²SCAN", "program": "dft", "known_error": "In our tests on 21 metals, its reflectance near 633 nm missed the measured one by 4 percentage points in the median, but by 19 to 28 in copper, TiN and AuAl₂, and in an earlier test by 38 in VN."}, "notes": ["The spectrum is that of independent particles, without local fields or spin–orbit coupling. The free electrons' damping isn't calculated, but taken as 0.1 eV. The transitions between bands are smeared by 0.1 eV, and their lifetimes, which would smooth peaks and dips, are left out.", "A reflectance is a flat surface's at normal incidence, and the colour is that of its mirror reflection in daylight. They and ε are means over polarisations. The film is free-standing and has that mean ε, and the sunlight is AM1.5G. The sphere is far smaller than the wavelength, and a value for a range is a mean over photon energy.", "The lowest plasmon is taken as the first energy at which ε₁ rises through zero with an ε₂ under 2, or under 5 if that zero is sharp. The strongest peak of energy loss can lie far higher. Over 8 eV ε₁ often grazes zero, so the plasmon can be many eV wide, and another zero could have counted. Its energy hasn't been tested against measurement."], "values": {"unscreened_plasma_energy_of_free_electrons_eV": 2.63, "lowest_plasmon_eV": 19.95, "interband_onset_eV": null, "reflectance_percent": {"450 nm": 47, "550 nm": 47, "633 nm": 44, "650 nm": 44}, "permittivity_at_633_nm": {"ε1": 14, "ε2": 15}, "interband_ε2": {"0.5 eV": 36, "0.75 eV": 21, "1 eV": 17, "1.25 eV": 14, "1.5 eV": 11, "2 eV": 15, "3 eV": 17, "5 eV": 8.1}, "colour_CIELAB": {"L*": 74, "a*": -2, "b*": -1, "C*": 3}, "sunlight_absorbed_by_an_opaque_piece_percent": 54, "daylight_through_a_10_nm_film_percent": 24, "absorption_of_a_small_sphere_in_water_um2_per_um3": {"400 to 700 nm": 9.4, "700 to 1350 nm": 5.2}, "mean_interband_ε2_from_800_to_2500_nm": 18}, "structure": {"cell": {"a": 8.094}, "sites": [["Mg", "8c", 0.25, 0.25, 0.25], ["Ir", "2a", 0, 0, 0], ["Ir", "12d", 0.25, 0, 0.5], ["Ge", "12e", 0.3095, 0, 0]], "relaxed_in": "r²SCAN", "starting_structure": "a calculated one from the Alexandria database"}, "ground_state": {"method": "r²SCAN", "program": "dft", "energy_above_hull_meV_per_atom": 0, "magnetic_order": "none"}, "notes_on_the_results": {"notes": ["The mean ε₁ first rises through zero at 0.75 eV, but with an ε₂ of 22 that is too damped to count as a plasmon. The lowest zero that is sharp, or has little loss, is the plasmon at 19.95 eV.", "Up to 8 eV, the mean ε₂ of the transitions between bands has a local peak of 20 at 2.4 eV. It is already over 1 at 0.3 eV, the lowest energy that is looked at, so no onset is given. A clear window, in which it stays under 1 just above the plasmon, is looked for only where the plasmon lies under 5 eV.", "Between 0.5 and 5 eV, a small sphere of it in water absorbs with its most prominent peak at 1.28 eV, where its cross-section for each volume is 6.0 μm² per μm³ and ε is 7.8 + 13i. By 5 eV that cross-section has risen further, to 47. The sphere's plasmon needs ε₁ near −3.5 and a small ε₂."]}, "run_times": {"this_property": ["r²SCAN single point with independent-particle optics (17 atoms, 6×6×6 k-mesh, 240 bands, k·p interpolation between the k-points): 2.5 min on 4 vCPUs (AMD EPYC)."]}}